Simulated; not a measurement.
{"formula": "Ti6Rh5Zn", "space_group": "C2/m", "property": "Bader charges", "method": {"name": "r²SCAN, with Bader's analysis of the density", "program": "our DFT code", "known_error": "In our tests on over 100 crystals, our DFT code's and VASP's mean charges of an element differed by 0.01 e in the median, and by about 0.3 e at most, in perchlorates, where our DFT code's match a calculation with all the electrons."}, "notes": ["Sites are numbered by element in the order of the structure's list, and are given only where an element's atoms differ by 0.05 e or more.", "A Bader charge is not an oxidation state: in a salt it's usually smaller, and in an alloy it also counts how the atoms share the space.", "Our own script averages the atoms' charges, and gives any maximum of the density on a bond between two like atoms of a non-metal or metalloid to those atoms.", "Electrons between the atoms, as in an electride, count as an atom's unless the density has a maximum there."], "caution": "The crystal's structure or ground state is in some doubt; see the notes after the results.", "structure": {"cell": {"a": 13.687, "b": 5.938, "c": 4.504, "beta": 102.82}, "sites": [["Ti", "4g", 0, 0.2494, 0], ["Ti", "8j", 0.1756, 0.2482, 0.637], ["Rh", "2c", 0, 0, 0.5], ["Rh", "4i", 0.1569, 0, 0.1141], ["Rh", "4i", 0.3452, 0, 0.8945], ["Zn", "2d", 0, 0.5, 0.5]], "relaxed_in": "r²SCAN", "starting_structure": "a calculated one from the Alexandria database"}, "values": {"mean_charges_e": {"Ti": 1.36, "Rh": -1.53, "Zn": -0.53}, "charges_of_unlike_sites_e": {"Ti1": 1.43, "Ti2": 1.33, "Rh1": -1.53, "Rh2": -1.43, "Rh3": -1.62}, "mean_basin_volumes_Å3": {"Ti": 10.0, "Rh": 20.6, "Zn": 15.7}}, "ground_state": {"method": "r²SCAN", "program": "our DFT code", "energy_above_hull_meV_per_atom": 45, "magnetic_order": "antiferromagnetic"}, "notes_on_the_results": {"notes": ["The remaining notes are on the crystal's structure and ground state.", "Only some starts reach its moments, and DFT often gives such a metal moments that the real one lacks, so this one's may not be real."]}, "run_times": {"this_property": ["Our DFT code, r²SCAN single point with Bader charges (24 atoms, 288 k-points, spin-polarised): 2.8 min on 16 vCPUs (Intel Xeon)."]}}